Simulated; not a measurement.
{"series": "Ti(cyclo[CCHCHCHCH])* → Ti* + cyclo[CCHCHCHCH]*, on the clean faces of conductors", "what_changes": "the face", "about": "These values are gathered from the members' own records, and the series may have further members that aren't given here. A pair of members is compared in the methods that have both. The methods disagree on it if two put it in opposite orders, each by more than any stated margin, and it's otherwise too close to tell if one is within that margin. Signs are counted likewise. A percentage is null where the mean size is within the margin. Agreement between methods doesn't show that they're right.", "quantities": [{"quantity": "the reaction's energy, in eV", "methods_and_checks": ["Plane-wave PAW DFT. rev-vdW-DF2 made the structures and vibrations, from starts that learned potentials proposed, and r²SCAN+rVV10, optB88-vdW and RPBE are single points on those structures. optB88-vdW is close kin to rev-vdW-DF2, so their agreement shows little, and RPBE has no dispersion, so it binds large fragments too weakly. A star marks what is adsorbed. Each fragment is alone in its cell on a clean face, where a film that grows is crowded and rough. Energies are electronic, with no zero-point energy unless they say so. Against 9 binding energies of H, O and small molecules on Ru, Rh and Ir, derived from measurements, the mean absolute error was 0.33 eV (29% of the mean size) in rev-vdW-DF2, 0.49 (43%) in r²SCAN+rVV10, 0.33 (29%) in optB88-vdW and 0.29 (25%) in RPBE. In rev-vdW-DF2, all of them were too strong. RPBE's error is mostly that of NH₃ and two alkanes, which it binds too weakly or not at all. In rev-vdW-DF2, 7 differences between them of over 0.2 eV (0.61 on average) were 25% off, and 100% had the right sign. So rev-vdW-DF2 missed our pass mark (0.2 eV and 25%, with differences under 50% off and 85% right in sign). Trends between faces are barely tested. No measured case had a halogen, a precursor or a large ligand, or was on Mo or a compound. In all 26 whole reactions that were checked against tabulated enthalpies (of metal halides, carbonyls and RuO₄), all four methods put the way from the gaseous precursor to the film too far uphill, by a mean 1.6 to 1.9 eV a molecule (47% to 57% of the mean size). Their spread doesn't show this error, and how it's shared among the steps is unknown."], "members": [{"member": "Al₃Ti(110)", "rev-vdW-DF2": 1.87, "r²SCAN+rVV10": 1.96, "optB88-vdW": 1.81, "RPBE": 1.87}, {"member": "C49-TiSi₂(021)", "rev-vdW-DF2": 1.42, "r²SCAN+rVV10": 1.44, "optB88-vdW": 1.49, "RPBE": 1.65}, {"member": "C54-TiSi₂(111)", "note": "cyclo[CCHCHCHCH]* moves an atom of the slab by 1.14 Å, so it doesn't simply lie on the face as that was cut.", "rev-vdW-DF2": 1.42, "r²SCAN+rVV10": 1.46, "optB88-vdW": 1.43, "RPBE": 1.7}, {"member": "C54-TiSi₂(131)", "rev-vdW-DF2": 0.44, "r²SCAN+rVV10": 0.49, "optB88-vdW": 0.42, "RPBE": 0.55}, {"member": "TiN(100)", "rev-vdW-DF2": 2.36, "r²SCAN+rVV10": 2.75, "optB88-vdW": 2.3, "RPBE": 2.86}, {"member": "TiSi(210)", "rev-vdW-DF2": 1.26, "r²SCAN+rVV10": 1.23, "optB88-vdW": 1.22, "RPBE": 1.35}, {"member": "Ti₅Si₃(0001)", "note": "Ti(cyclo[CCHCHCHCH])* has no spin in r²SCAN+rVV10, which would make the slab a stronger magnet. Its energy includes rev-vdW-DF2's change with spin less the clean slab's, of -0.02 eV. Ti(cyclo[CCHCHCHCH])* had the program's warning on its electronic state: unconfirmed state. Ti* has no spin in r²SCAN+rVV10, which would make the slab a stronger magnet. Its energy includes rev-vdW-DF2's change with spin less the clean slab's, of -0.09 eV. cyclo[CCHCHCHCH]* has no spin in r²SCAN+rVV10, which would make the slab a stronger magnet. Its energy includes rev-vdW-DF2's change with spin less the clean slab's, of -0.02 eV. cyclo[CCHCHCHCH]* had the program's warning on its electronic state: unconfirmed state.", "rev-vdW-DF2": 0.32, "r²SCAN+rVV10": 0.43, "optB88-vdW": 0.36, "RPBE": 0.55}, {"member": "γ-TiAl(110)", "note": "Ti* has a moment, but r²SCAN+rVV10 would make the whole slab a magnet. So that method ran without spin, and its energy includes rev-vdW-DF2's change with spin, of -0.03 eV.", "rev-vdW-DF2": 1.76, "r²SCAN+rVV10": 1.99, "optB88-vdW": 1.8, "RPBE": 2.14}], "agreement": {"margin": 0.05, "all methods but RPBE": {"on_each_member's_sign": {"agree": 8, "disagree": 0}, "on_each_pair's_order": {"agree": 26, "disagree": 0, "too_close_to_tell": 2}}, "all methods": {"on_each_member's_sign": {"agree": 8, "disagree": 0}, "on_each_pair's_order": {"agree": 25, "disagree": 1, "too_close_to_tell": 2}}, "r²SCAN+rVV10 against rev-vdW-DF2": {"on_each_member's_sign": {"agree": 8, "disagree": 0}, "on_each_pair's_order": {"agree": 26, "disagree": 0, "too_close_to_tell": 2}, "mean_difference": 0.112, "mean_absolute_difference_as_percent_of_the_mean_size": 8.8, "mean_absolute_difference_in_changes_between_members_as_percent_of_their_mean_size": 18.5}, "optB88-vdW against rev-vdW-DF2": {"on_each_member's_sign": {"agree": 8, "disagree": 0}, "on_each_pair's_order": {"agree": 26, "disagree": 0, "too_close_to_tell": 2}, "mean_difference": -0.0025, "mean_absolute_difference_as_percent_of_the_mean_size": 3.1, "mean_absolute_difference_in_changes_between_members_as_percent_of_their_mean_size": 7.3}, "RPBE against rev-vdW-DF2": {"on_each_member's_sign": {"agree": 8, "disagree": 0}, "on_each_pair's_order": {"agree": 25, "disagree": 1, "too_close_to_tell": 2}, "mean_difference": 0.228, "mean_absolute_difference_as_percent_of_the_mean_size": 16.8, "mean_absolute_difference_in_changes_between_members_as_percent_of_their_mean_size": 23.8}}}, {"quantity": "the barrier, as the rise from the reactants to the highest of them, the top and the products, in eV", "methods_and_checks": ["Plane-wave PAW DFT. rev-vdW-DF2 made the structures and vibrations, from starts that learned potentials proposed, and r²SCAN+rVV10, optB88-vdW and RPBE are single points on those structures. optB88-vdW is close kin to rev-vdW-DF2, so their agreement shows little, and RPBE has no dispersion, so it binds large fragments too weakly. A star marks what is adsorbed. Each fragment is alone in its cell on a clean face, where a film that grows is crowded and rough. Energies are electronic, with no zero-point energy unless they say so. Against 15 barriers of small molecules on Ru, Rh, Ir and NiAl, derived from measurements (three are those of functionals that match molecular beams, one of them RPBE), the mean absolute error was 0.41 eV (46% of the mean size) in rev-vdW-DF2, 0.50 (55%) in r²SCAN+rVV10, 0.35 (39%) in optB88-vdW and 0.16 (18%) in RPBE. On average rev-vdW-DF2 put the 7 from the gas 0.56 eV (77%) too low, the 5 splittings on the surface 0.29 eV (31%) too low and the 3 recombinations 0.28 eV (22%) too high. In rev-vdW-DF2, 29 differences between them of over 0.2 eV (0.87 on average) were 58% off, and 86% had the right sign. So rev-vdW-DF2 missed our pass mark (0.2 eV and 25%, with differences under 50% off and 85% right in sign). RPBE met it. Trends between faces are barely tested. No measured case had a halogen, a precursor or a large ligand, or was on Mo or a silicide. In all 26 whole reactions that were checked against tabulated enthalpies (of metal halides, carbonyls and RuO₄), all four methods put the way from the gaseous precursor to the film too far uphill, by a mean 1.6 to 1.9 eV a molecule (47% to 57% of the mean size). Their spread doesn't show this error, and how it's shared among the steps is unknown."], "members": [{"member": "Al₃Ti(110)", "rev-vdW-DF2": 2.01, "r²SCAN+rVV10": 2.1, "optB88-vdW": 1.95, "RPBE": 1.95}, {"member": "C49-TiSi₂(021)", "rev-vdW-DF2": 2.31, "r²SCAN+rVV10": 2.4, "optB88-vdW": 2.24, "RPBE": 2.0}, {"member": "C54-TiSi₂(111)", "note": "cyclo[CCHCHCHCH]* moves an atom of the slab by 1.14 Å, so it doesn't simply lie on the face as that was cut.", "rev-vdW-DF2": 2.37, "r²SCAN+rVV10": 2.42, "optB88-vdW": 2.28, "RPBE": 1.99}, {"member": "C54-TiSi₂(131)", "rev-vdW-DF2": 1.86, "r²SCAN+rVV10": 1.84, "optB88-vdW": 1.77, "RPBE": 1.83}, {"member": "TiN(100)", "rev-vdW-DF2": 2.98, "r²SCAN+rVV10": 3.2, "optB88-vdW": 2.87, "RPBE": 2.91}, {"member": "TiSi(210)", "rev-vdW-DF2": 1.66, "r²SCAN+rVV10": 1.6, "optB88-vdW": 1.61, "RPBE": 1.77}, {"member": "Ti₅Si₃(0001)", "note": "Ti(cyclo[CCHCHCHCH])* has no spin in r²SCAN+rVV10, which would make the slab a stronger magnet. Its energy includes rev-vdW-DF2's change with spin less the clean slab's, of -0.02 eV. Ti(cyclo[CCHCHCHCH])* had the program's warning on its electronic state: unconfirmed state. Ti* has no spin in r²SCAN+rVV10, which would make the slab a stronger magnet. Its energy includes rev-vdW-DF2's change with spin less the clean slab's, of -0.09 eV. cyclo[CCHCHCHCH]* has no spin in r²SCAN+rVV10, which would make the slab a stronger magnet. Its energy includes rev-vdW-DF2's change with spin less the clean slab's, of -0.02 eV. cyclo[CCHCHCHCH]* had the program's warning on its electronic state: unconfirmed state. On a rigid slab the saddle has no imaginary mode, so its lowest one is left out of the rates. The top has no spin in r²SCAN+rVV10, which would make the slab a stronger magnet. Its energy includes rev-vdW-DF2's change with spin less the clean slab's, of -0.09 eV.", "rev-vdW-DF2": 0.75, "r²SCAN+rVV10": 0.9, "optB88-vdW": 0.74, "RPBE": 0.95}, {"member": "γ-TiAl(110)", "note": "Ti* has a moment, but r²SCAN+rVV10 would make the whole slab a magnet. So that method ran without spin, and its energy includes rev-vdW-DF2's change with spin, of -0.03 eV. The top has a moment, but r²SCAN+rVV10 would make the whole slab a magnet. So that method ran without spin, and its energy includes rev-vdW-DF2's change with spin, of -0.09 eV.", "rev-vdW-DF2": 2.17, "r²SCAN+rVV10": 2.4, "optB88-vdW": 2.11, "RPBE": 2.19}], "agreement": {"margin": 0.05, "all methods but RPBE": {"on_each_member's_sign": {"agree": 8, "disagree": 0}, "on_each_pair's_order": {"agree": 25, "disagree": 0, "too_close_to_tell": 3}}, "all methods": {"on_each_member's_sign": {"agree": 8, "disagree": 0}, "on_each_pair's_order": {"agree": 23, "disagree": 2, "too_close_to_tell": 3}}, "r²SCAN+rVV10 against rev-vdW-DF2": {"on_each_member's_sign": {"agree": 8, "disagree": 0}, "on_each_pair's_order": {"agree": 25, "disagree": 0, "too_close_to_tell": 3}, "mean_difference": 0.0938, "mean_absolute_difference_as_percent_of_the_mean_size": 5.6, "mean_absolute_difference_in_changes_between_members_as_percent_of_their_mean_size": 17.1}, "optB88-vdW against rev-vdW-DF2": {"on_each_member's_sign": {"agree": 8, "disagree": 0}, "on_each_pair's_order": {"agree": 27, "disagree": 0, "too_close_to_tell": 1}, "mean_difference": -0.0675, "mean_absolute_difference_as_percent_of_the_mean_size": 3.4, "mean_absolute_difference_in_changes_between_members_as_percent_of_their_mean_size": 4.8}, "RPBE against rev-vdW-DF2": {"on_each_member's_sign": {"agree": 8, "disagree": 0}, "on_each_pair's_order": {"agree": 23, "disagree": 2, "too_close_to_tell": 3}, "mean_difference": -0.065, "mean_absolute_difference_as_percent_of_the_mean_size": 7.3, "mean_absolute_difference_in_changes_between_members_as_percent_of_their_mean_size": 31.3}}}]}